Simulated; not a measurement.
{"material": "amorphous Hf₅₀Ta₅₀ oxide", "nominal_atomic_percent": {"Hf": 15.38, "O": 69.23, "Ta": 15.38}, "how_its_cells_were_made": "The learned potential PET-MAD-S 1.6 cooled 6 melts of about 104 atoms (starting temperature 4500 K) at 98 to 99 K/ps, with its pressure corrected to DFT's, to 45% of their starting temperature, and then to 300 K in a few ps. VASP, in r²SCAN+rVV10 without spin, then relaxed each glass's atoms and volume at 0 K. Springs kept the hot anions from pairing. So fast a quench leaves more disorder than a real glass has, and the composition may really crystallise or unmix.", "cell": "Number 3 of 6. One cell's values scatter about the glass's.", "atoms_in_the_cell": {"Hf": 16, "O": 72, "Ta": 16}, "structure": {"method": "A learned potential's quench, last relaxed in r²SCAN+rVV10 by our DFT code.", "cubic_cell_side_angstrom": 10.89, "positions_angstrom": {"Hf": [[4.04, 1.41, 5.59], [2.11, 6.26, 7.69], [5.07, 3.91, 8.11], [1.11, 2.88, 5.61], [10.66, 1.5, 10.7], [7.96, 4.3, 9.71], [5.48, 9.44, 4.57], [10.0, 0.62, 7.17], [2.82, 9.35, 6.81], [7.93, 5.29, 6.52], [0.06, 3.94, 8.51], [5.49, 6.24, 0.15], [6.34, 0.58, 7.6], [0.5, 9.16, 1.25], [7.16, 2.21, 5.04], [3.78, 8.95, 10.18]], "O": [[0.52, 6.71, 4.52], [5.57, 2.38, 6.76], [5.72, 4.59, 9.9], [6.9, 9.62, 7.86], [1.89, 6.43, 2.41], [8.69, 7.4, 7.34], [8.36, 8.61, 9.92], [7.52, 6.38, 9.85], [9.62, 6.75, 2.47], [3.07, 10.81, 9.93], [9.61, 4.0, 2.85], [1.41, 2.35, 1.02], [2.84, 7.22, 6.0], [4.93, 10.16, 2.74], [4.51, 1.84, 1.02], [8.34, 3.67, 5.49], [9.28, 9.1, 1.43], [5.44, 7.81, 9.5], [9.44, 1.27, 1.4], [1.35, 9.1, 5.27], [1.24, 5.51, 9.44], [0.6, 10.61, 0.1], [1.58, 10.83, 7.55], [1.21, 2.27, 9.25], [9.81, 0.69, 9.08], [6.34, 6.57, 7.22], [2.69, 2.32, 6.74], [0.58, 4.93, 1.16], [7.29, 3.01, 0.53], [7.44, 5.66, 3.28], [8.59, 5.31, 0.63], [4.17, 0.18, 7.46], [8.93, 6.48, 5.12], [10.81, 10.55, 2.92], [2.9, 8.18, 8.5], [9.85, 9.62, 6.69], [3.85, 5.66, 4.34], [4.02, 5.47, 7.32], [8.06, 1.16, 6.75], [4.68, 8.07, 1.01], [2.46, 0.23, 2.35], [0.4, 0.9, 5.25], [3.37, 10.46, 5.0], [8.37, 0.94, 4.02], [1.28, 4.6, 6.93], [10.57, 2.62, 7.01], [6.84, 3.06, 3.13], [6.48, 7.61, 4.75], [7.14, 7.58, 1.46], [3.47, 3.79, 2.63], [1.75, 8.92, 2.92], [7.19, 0.23, 1.39], [9.29, 4.99, 8.14], [4.11, 8.01, 4.04], [5.95, 5.01, 5.34], [5.66, 5.04, 1.77], [3.97, 2.55, 9.03], [7.07, 3.99, 7.92], [9.41, 8.74, 4.29], [5.93, 0.33, 5.43], [5.45, 10.3, 10.8], [2.13, 8.2, 0.27], [7.26, 9.39, 3.19], [0.95, 4.12, 4.08], [4.82, 8.63, 6.4], [2.42, 1.82, 4.14], [6.52, 1.49, 9.38], [4.97, 2.65, 4.37], [10.74, 7.36, 0.18], [9.72, 3.28, 10.03], [3.49, 5.9, 10.87], [0.55, 7.36, 7.21]], "Ta": [[0.13, 5.38, 2.98], [7.93, 4.27, 2.16], [8.91, 10.82, 2.58], [7.18, 7.91, 8.47], [6.01, 9.38, 1.51], [2.27, 7.47, 4.02], [5.04, 4.39, 3.5], [4.87, 6.68, 5.79], [1.68, 6.25, 0.31], [2.85, 2.06, 2.04], [8.13, 7.52, 3.59], [8.82, 7.35, 0.36], [10.11, 7.92, 6.02], [1.53, 10.74, 4.04], [2.68, 1.19, 8.64], [6.19, 1.45, 0.3]]}}, "density": {"method": "The volume that VASP's r²SCAN+rVV10 gave after the learned potential's quench.", "known_error": "It was 4% from the measured density (root mean square) in 45 oxide glasses and dense films.", "g_per_cm3": 8.88}, "thermal_conductivity": {"method": "Calculated by the harmonic theory of Allen and Feldman, in r²SCAN+rVV10 without spin, by our plane-wave PAW DFT code. That relaxed the cell's atoms again at its volume, to 0.003 eV/Å, and found its force constants by perturbation theory, at 500 eV and Γ. They were interpolated to 4×4×4 wavevectors, with the long-ranged forces of the Born charges. A mode's diffusivity sums its couplings to the others by the heat flux, and we gave that sum's delta function a Gaussian's standard deviation of 1.1 meV, which is four spacings of the lower half of the modes. The modes have Bose–Einstein statistics, and the structure is frozen at every temperature. Anharmonicity, the long free paths of sound waves, any electrons' heat and a film's interfaces are left out.", "known_error": "It usually reads low, and it failed its check on films. For about 55 bulk oxide glasses at room temperature, it gave a median 0.8 of the measured value, and 0.65 to 1.1 for eight in ten. About a quarter of those were measured as diffusivities, which we multiplied by our own heat capacities. For 19 oxide and nitride films the median was 0.8 too, but that range was 0.5 to 1.6, and it predicted the changes between one laboratory's films no better than assuming none. In–Zn and In–Ga–Zn oxides read 0.45 to 0.75, and no oxide of Hf or Zr could be checked. Other temperatures are nearly unchecked, and the cold values can be much lower still, as Si₃N₄'s was at 100 K.", "at_300_k_w_per_m_k": 0.798, "along_x_y_and_z_at_300_k_w_per_m_k": [0.834, 0.766, 0.793], "by_temperature_w_per_m_k": {"100 K": 0.391, "150 K": 0.537, "200 K": 0.65, "250 K": 0.735, "300 K": 0.798, "400 K": 0.879, "500 K": 0.926, "600 K": 0.955}}, "dielectric_response": {"method": "Perturbation theory in r²SCAN+rVV10 by our DFT code, on a shifted 2×2×2 mesh, with the ions' part from the harmonic modes at Γ. One soft mode can dominate that part in a cell.", "known_error": "These weren't themselves checked against measurements. In 356 oxide cells both constants were a median 2% above those of a method in VASP, whose static constant erred by about 25% against measured oxides. That one was 1.6 to 1.8 times too high for five of nine films with much La or Zr, and only 0.4 to 0.6 of the four highest measured constants, those of Nb₂O₅, SrTa₂O₆, LaLuO₃ and a bismuth borate.", "electronic_dielectric_constant": 4.57, "static_dielectric_constant": 20.5, "mean_born_charges_e": {"Hf": 5.27, "O": -2.52, "Ta": 6.06}}, "run_times": ["r²SCAN+rVV10 relaxation, perturbation theory with a field and Allen–Feldman sums in our DFT code (104 atoms): 916 s on 16 vCPUs (AMD EPYC)."]}